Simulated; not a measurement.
{"formula": "Cu5Sn", "space_group": "C2", "property": "Mössbauer parameters", "of": {"nucleus": "119Sn"}, "method": {"name": "r²SCAN", "program": "dft", "known_error": "In our tests its isomer shifts missed 27 measured ones by 0.12 mm/s on average, and its splittings were typically a quarter off, and too large for tin(II)."}, "notes": ["The parameters are for atoms at rest. Velocities are for the γ ray of 23.87 keV. The splitting has the sign of eQVzz, for the excited level's tabulated quadrupole moment Q of −132 mb (Stone, IAEA, INDC(NDS)-0833, 2021).", "The isomer shift is against CaSnO₃ or SnO₂, from the density at the nucleus by a straight line that is fitted to the measured shifts of 27 sites. How well it ranks similar crystals hasn't been tested.", "Spin–orbit coupling is left out, which can move the gradients at and beside Sn. In our tests it moved some heavy elements' by next to nothing, and Bi's in Bi₂Se₃ by over half.", "The remaining notes are on the crystal's structure and ground state.", "r²SCAN puts grey tin, the reference for Sn, about 0.1 eV per atom too far below white tin, the metal (against the real difference in Mehl et al., arXiv:2010.07168). So a metal's formation energy can be about 0.1 eV too high for each Sn atom, as our fit to measured intermetallics also finds, with a wide scatter. That changes its energy above the hull only where elemental Sn is a competing phase."], "values": {"sites": {"Sn": {"isomer_shift_mm_per_s": 1.47, "quadrupole_splitting_mm_per_s": null}}}, "structure": {"cell": {"a": 8.011, "b": 4.579, "c": 5.065, "beta": 121.97}, "sites": [["Cu", "2a", 0, 0, 0], ["Cu", "4c", 0.1604, 0.5157, -0.0009], ["Cu", "4c", 0.1689, 0.6729, 0.504], ["Sn", "2b", 0, 0.1722, 0.5]], "relaxed_in": "r²SCAN", "starting_structure": "a calculated one from the Alexandria database"}, "ground_state": {"method": "r²SCAN", "program": "dft", "energy_above_hull_meV_per_atom": 51, "magnetic_order": "none"}, "notes_on_the_results": {"notes": ["At Sn the calculation gives a quadrupole splitting of −0.01 mm/s, from Vzz = +0.093 along b and η = 0.83 (a coarser mesh of k-points changes it by 0.02 mm/s), with Vzz in 10²¹ V/m². The mesh changes the quadrupole splitting by more than its size, so it isn't given as a value.", "By Löwdin's projections, Sn's valence shell holds 1.48 s and 3.50 p electrons, of which the p orbital along the axis of Vzz holds 1.17 electrons, and the two across it 1.17 each on average. These counts move charge from anions to cations, so they compare only between sites with like neighbours, and to about 0.03 electron. In our tests an imbalance of under 0.2 electron followed the gradient poorly. In a few test crystals an s electron was worth about +3.6 mm/s of shift, and a p electron −0.4.", "The remaining notes are on the crystal's structure and ground state.", "The crystal's structure is within 0.1 Å of space group R32.", "Another structure of this formula, one from our own calculations in space group P-62m, lies 9 meV per atom below the crystal."]}, "run_times": {"this_property": ["r²SCAN single point with electric field gradients, 2 runs (6 atoms): 26 s (2,496 k-points) and 38 s (5,184 k-points) on 16 vCPUs (AMD EPYC).", "r²SCAN single point (6 atoms, 1,080 k-points): 2.3 min on 4 vCPUs (Intel Xeon).", "Together these used 26 vCPU-minutes."]}}